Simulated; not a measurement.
{"formula": "LaRu2Ga3", "space_group": "Cmcm", "property": "Bader charges", "method": {"name": "r²SCAN, with Bader's analysis of the density", "program": "our DFT code", "known_error": "In our tests on over 100 crystals, our DFT code's and VASP's mean charges of an element differed by 0.01 e in the median, and by about 0.3 e at most, in perchlorates, where our DFT code's match a calculation with all the electrons."}, "notes": ["Sites are numbered by element in the order of the structure's list, and are given only where an element's atoms differ by 0.05 e or more.", "A Bader charge is not an oxidation state: in a salt it's usually smaller, and in an alloy it also counts how the atoms share the space.", "Our own script averages the atoms' charges, and gives any maximum of the density on a bond between two like atoms of a non-metal or metalloid to those atoms.", "Electrons between the atoms, as in an electride, count as an atom's unless the density has a maximum there."], "values": {"mean_charges_e": {"La": 1.49, "Ru": -0.76, "Ga": 0.01}, "charges_of_unlike_sites_e": {"Ga1": 0.11, "Ga2": -0.04}, "mean_basin_volumes_Å3": {"La": 22.7, "Ru": 19.7, "Ga": 15.9}}, "structure": {"cell": {"a": 9.804, "b": 7.77, "c": 5.768}, "sites": [["La", "4c", 0, 0.1583, 0.25], ["Ru", "8e", 0.2938, 0, 0], ["Ga", "4c", 0, 0.5505, 0.25], ["Ga", "8g", 0.1852, 0.7807, 0.25]], "relaxed_in": "r²SCAN", "starting_structure": "a calculated one from the Alexandria database"}, "ground_state": {"method": "r²SCAN", "program": "our DFT code", "energy_above_hull_meV_per_atom": 0, "magnetic_order": "none"}, "run_times": {"this_property": ["Our DFT code, r²SCAN single point with Bader charges (12 atoms, 420 k-points): 17 s on 16 vCPUs (AMD EPYC)."]}}